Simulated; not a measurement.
{"formula": "Zn3GaO4", "space_group": "I-42m", "property": "plasma frequency and Fermi velocity", "method": {"name": "r²SCAN", "program": "The DFT code and BoltzTraP2 26.3.1", "known_error": "In our tests on 28 metals, its plasma frequencies missed the measured ones by 13% in the median and were mostly too high, most of all in the magnets Fe and FeSn, at 1.7 and 2.6 times the measured."}, "notes": ["BoltzTraP2 interpolated the bands from 183 irreducible k-points. The sums over the Fermi surface are at 300 K, without spin–orbit coupling. The plasma frequency is Drude's, unscreened. All electrons are taken to have one mean free path λ, which isn't calculated. Correlations that make electrons heavier are left out."], "values": {"plasma_frequency_eV": 3.99, "rms_fermi_velocity_1e5_m_per_s": 8.7, "resistivity_times_mean_free_path_1e-16_ohm_m2": 27.0, "lowest_plasma_frequency_eV": 3.97, "highest_plasma_frequency_eV": 4.0, "resistivity_times_mean_free_path_along_best_axis_1e-16_ohm_m2": 26.6, "resistivity_times_mean_free_path_along_worst_axis_1e-16_ohm_m2": 27.7}, "structure": {"cell": {"a": 4.597, "c": 9.18}, "sites": [["Zn", "2a", 0, 0, 0], ["Zn", "4d", 0, 0.5, 0.25], ["Ga", "2b", 0, 0, 0.5], ["O", "8i", 0.238, 0.238, 0.3801]], "relaxed_in": "r²SCAN", "starting_structure": "a calculated one from the Alexandria database"}, "ground_state": {"method": "r²SCAN", "program": "dft", "energy_above_hull_meV_per_atom": 132, "magnetic_order": "none"}, "notes_on_the_results": {"notes": ["The plasma frequency is 4.00 eV in the ab plane and 3.97 along c, with a root mean square of 3.99. On their own k-mesh, these sums have 0.098 states per eV and atom at the Fermi level.", "The resistivity times λ is 26.6 × 10⁻¹⁶ Ω m² in the ab plane and 27.7 along c, with a harmonic mean of 27.0."]}, "run_times": {"this_property": ["r²SCAN single point with band energies, 2 runs (8 atoms, 432 k-points): 21 s (bands at 84 k-points) and 29 s (bands at 183 k-points) on 4 vCPUs (AMD EPYC).", "r²SCAN single point with band energies (8 atoms, 432 k-points, bands at 320 k-points): 12 s on 16 vCPUs (AMD EPYC).", "BoltzTraP2, band interpolation and Boltzmann transport, 2 runs (8 atoms, 2 bands): 5 s (84 irreducible k-points) and 5 s (183 irreducible k-points) on 4 vCPUs (AMD EPYC).", "Together these used 7.2 vCPU-minutes."]}}